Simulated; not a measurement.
{"material": "amorphous Hf₀.₉Si₀.₁O₂ on Si", "family": "amorphous insulators on silicon, germanium and other cubic channels", "design": {"channel": "Si", "host": "Hf", "guest": "Si", "share": 0.1, "nitrogen": 0}, "what": "one periodic stack of amorphous Hf₀.₉Si₀.₁O₂ and Si(001), with two interfaces", "formula": "Hf34O92Si92", "method": "A stack is periodic, with two abrupt interfaces on Si(001), and has no native oxide, interlayer, hydrogen or fixed charge. The insulator has just enough extra anions to take the electrons of the faces' cut bonds. The insulator was melted and quenched between the faces by the learned potential PET-MAD, with every mass set to 25 u, under restraints that keep the channel whole, its back bonds free of anions, the anions apart and the film unpolarised. Then r²SCAN relaxed it for up to about eight steps at one k-point, with the channel's inner planes held, and lined up the two sides by the potentials at their atoms. The insulator's edges are medians over 6 cells of the glass alone, which PET-MAD quenched and r²SCAN relaxed. They are from PBE0 with 1/ε∞ of exact exchange, in one snapshot of PET-MAD's zero-point and 300 K vibrations. The channel's edges are HSE06's at r²SCAN's lattice, with the valence edge raised as spin–orbit coupling raises r²SCAN's. The code is our DFT code, but for the channel's lattice and spin–orbit shift and the glass's ε∞, which are VASP's.", "check_against_measurements": {"summary": "This method failed its check, against internal photoemission from one group on 12 channels and photoemission from seven groups on silicon. Between channels, a change in the insulator's conduction edge over the channel's valence edge was 0.68 eV off (root mean square), where 0.5 was allowed and predicting no change gives 0.70. A change of insulator was 0.69 eV off for electrons, against 0.64, and 0.87 for holes, against 0.92. Without silica, both were about twice as far off as predicting no change. Against internal photoemission, the conduction edges of insulators other than silica lay 0.5 eV too low on silicon, on average, and 0.5 eV too high on germanium. Barriers for holes were 0.7 eV too high on average, and Al₂O₃'s and HfO₂'s on silicon 0.9 to 2.3 eV too high. Nine of the alloy channels weren't compared, SiGe among them. The channel's gap, which the barrier for electrons subtracts, is unchecked, as are the density, the permittivity and the bonds.", "properties": {}}, "caveats": ["The potential feels no long-range field, and it sets where the ions near the interface end up, and so the interface's dipole. Melting eight pairs again in r²SCAN moved their mean barriers by up to 0.7 eV, and the standard errors leave that out.", "A stack has a gap if r²SCAN gives it over 0.3 eV at its one k-point. The others are averaged in, and the mean is unsound if they are the majority.", "By our own rule, a cell is partly crystallised if its cations' strongest Bragg peak is over half a perfect crystal's. Glassy ones have 0.15 to 0.4 of it, and some lie between.", "The hybrid's gaps of these glasses can miss those of real films by about 2 eV either way. Silica's is 9.9 eV against a measured 8.9 (Afanas'ev and Stesmans, 2000)."], "against_photoemission": "In this design's mean, the insulator's conduction edge over the channel's valence edge is within 0.1 eV of one group's measured value, and the barrier for holes is 0.54 eV above one group's measured value.", "this_stack": {"electron_barrier_ev": 1.323, "hole_barrier_ev": 4.039, "r2scan_gap_at_one_k_point_ev": 1.249}, "mean_of_all_stacks": {"electron_barrier_ev": 1.473, "hole_barrier_ev": 3.889, "percent_with_a_gap": 100.0}, "partly_crystallised": false, "strongest_bragg_peak_of_the_cations": 0.219, "mean_atom_of_the_channel_faces": {"bonds_to_insulator_anions": 2.062, "bonds_to_insulator_cations": 0.0, "bonds_along_the_face": 0.0, "share_with_under_four_bonds": 0.0}, "largest_force_left_ev_angstrom": 0.127, "quench_ps": 13.8, "structure_from_learned_potential": {"lattice_angstrom": [[10.88, 0.0, 0.0], [0.0, 10.88, 0.0], [0.0, 0.0, 31.354]], "sites_fractional": [["Si", 0.9906, 0.0273, 0.4397], ["Si", 0.2137, 0.22, 0.4389], ["Si", 0.9828, 0.464, 0.4356], ["Si", 0.2739, 0.7634, 0.4328], ["Si", 0.4841, 0.9634, 0.4341], ["Si", 0.7648, 0.2717, 0.4303], ["Si", 0.5066, 0.5251, 0.4284], ["Si", 0.7162, 0.724, 0.4368], ["Si", 0.1235, 0.3656, 0.3902], ["Si", 0.3703, 0.1189, 0.3967], ["Si", 0.1149, 0.8777, 0.3979], ["Si", 0.3738, 0.6332, 0.3841], ["Si", 0.6195, 0.3782, 0.3897], ["Si", 0.8707, 0.1276, 0.3884], ["Si", 0.6239, 0.8661, 0.3885], ["Si", 0.8751, 0.6218, 0.3967], ["Si", 0.999, 0.2479, 0.3455], ["Si", 0.2446, 0.9974, 0.3504], ["Si", 0.9982, 0.7495, 0.3511], ["Si", 0.2472, 0.4967, 0.347], ["Si", 0.4942, 0.2453, 0.3496], ["Si", 0.7476, 0.9979, 0.3471], ["Si", 0.5014, 0.7516, 0.3432], ["Si", 0.7515, 0.502, 0.3482], ["Si", 0.125, 0.125, 0.3036], ["Si", 0.375, 0.375, 0.3036], ["Si", 0.125, 0.625, 0.3036], ["Si", 0.375, 0.875, 0.3036], ["Si", 0.625, 0.125, 0.3036], ["Si", 0.875, 0.375, 0.3036], ["Si", 0.625, 0.625, 0.3036], ["Si", 0.875, 0.875, 0.3036], ["Si", 0.0, 0.0, 0.2602], ["Si", 0.25, 0.25, 0.2602], ["Si", 0.0, 0.5, 0.2602], ["Si", 0.25, 0.75, 0.2602], ["Si", 0.5, 0.0, 0.2602], ["Si", 0.75, 0.25, 0.2602], ["Si", 0.5, 0.5, 0.2602], ["Si", 0.75, 0.75, 0.2602], ["Si", 0.125, 0.375, 0.2169], ["Si", 0.375, 0.125, 0.2169], ["Si", 0.125, 0.875, 0.2169], ["Si", 0.375, 0.625, 0.2169], ["Si", 0.625, 0.375, 0.2169], ["Si", 0.875, 0.125, 0.2169], ["Si", 0.625, 0.875, 0.2169], ["Si", 0.875, 0.625, 0.2169], ["Si", 0.0, 0.25, 0.1735], ["Si", 0.25, 0.0, 0.1735], ["Si", 0.0, 0.75, 0.1735], ["Si", 0.25, 0.5, 0.1735], ["Si", 0.5, 0.25, 0.1735], ["Si", 0.75, 0.0, 0.1735], ["Si", 0.5, 0.75, 0.1735], ["Si", 0.75, 0.5, 0.1735], ["Si", 0.125, 0.125, 0.1301], ["Si", 0.375, 0.375, 0.1301], ["Si", 0.125, 0.625, 0.1301], ["Si", 0.375, 0.875, 0.1301], ["Si", 0.625, 0.125, 0.1301], ["Si", 0.875, 0.375, 0.1301], ["Si", 0.625, 0.625, 0.1301], ["Si", 0.875, 0.875, 0.1301], ["Si", 0.9958, 0.002, 0.0859], ["Si", 0.2551, 0.2498, 0.0855], ["Si", 0.9964, 0.5011, 0.0852], ["Si", 0.2527, 0.7499, 0.0859], ["Si", 0.5011, 0.9972, 0.0848], ["Si", 0.758, 0.2465, 0.0878], ["Si", 0.4975, 0.5004, 0.0875], ["Si", 0.7512, 0.7523, 0.0843], ["Si", 0.1293, 0.3787, 0.0435], ["Si", 0.382, 0.127, 0.0399], ["Si", 0.1195, 0.8736, 0.0441], ["Si", 0.386, 0.6312, 0.0423], ["Si", 0.6254, 0.3679, 0.0491], ["Si", 0.8829, 0.1344, 0.0396], ["Si", 0.6218, 0.8705, 0.0391], ["Si", 0.8756, 0.6275, 0.0386], ["Si", 0.0423, 0.2365, 0.9946], ["Si", 0.2319, 0.0123, 0.0031], ["Si", 0.0306, 0.729, 0.9949], ["Si", 0.2395, 0.522, 0.0019], ["Si", 0.5344, 0.2373, 0.998], ["Si", 0.7334, 0.025, 0.0007], ["Si", 0.538, 0.7099, 0.9842], ["Si", 0.7336, 0.4951, 0.0042], ["O", 0.5144, 0.007, 0.6647], ["O", 0.7178, 0.2843, 0.7626], ["O", 0.9135, 0.7834, 0.595], ["O", 0.4255, 0.6702, 0.9475], ["Hf", 0.587, 0.7897, 0.8898], ["O", 0.4148, 0.4727, 0.4642], ["O", 0.4278, 0.5619, 0.6307], ["O", 0.1299, 0.3608, 0.8579], ["O", 0.6217, 0.8279, 0.8247], ["O", 0.3467, 0.3451, 0.7965], ["O", 0.1976, 0.5442, 0.7969], ["O", 0.9882, 0.8829, 0.666], ["Hf", 0.8779, 0.396, 0.7706], ["O", 0.2711, 0.1691, 0.8983], ["Hf", 0.8201, 0.6586, 0.722], ["O", 0.1703, 0.117, 0.6453], ["Hf", 0.35, 0.2022, 0.5368], ["Si", 0.1219, 0.2301, 0.6127], ["O", 0.2577, 0.9592, 0.7053], ["Hf", 0.3698, 0.5161, 0.8261], ["O", 0.1563, 0.7255, 0.7428], ["Hf", 0.206, 0.3328, 0.9126], ["O", 0.1959, 0.9381, 0.8798], ["O", 0.7186, 0.1297, 0.5513], ["Hf", 0.2788, 0.8071, 0.9173], ["O", 0.5044, 0.3244, 0.9571], ["O", 0.6543, 0.8092, 0.7257], ["O", 0.2333, 0.6726, 0.471], ["O", 0.8917, 0.0019, 0.4785], ["O", 0.6282, 0.7875, 0.9509], ["O", 0.7094, 0.2443, 0.6301], ["O", 0.6695, 0.4465, 0.8983], ["O", 0.1027, 0.1243, 0.4525], ["O", 0.8405, 0.209, 0.8942], ["O", 0.3795, 0.8627, 0.4493], ["O", 0.2233, 0.1883, 0.7427], ["O", 0.5292, 0.6144, 0.8727], ["Hf", 0.846, 0.3829, 0.9097], ["Si", 0.8645, 0.8505, 0.638], ["O", 0.8778, 0.937, 0.8561], ["O", 0.7664, 0.477, 0.7134], ["Hf", 0.4265, 0.4953, 0.6883], ["O", 0.464, 0.9059, 0.7653], ["O", 0.5317, 0.3473, 0.7077], ["Hf", 0.0692, 0.8828, 0.7226], ["O", 0.612, 0.5689, 0.9796], ["O", 0.2879, 0.4486, 0.959], ["O", 0.0417, 0.3031, 0.9463], ["O", 0.284, 0.4979, 0.5488], ["Hf", 0.981, 0.6913, 0.8894], ["Si", 0.6662, 0.2472, 0.5214], ["O", 0.328, 0.0334, 0.5196], ["O", 0.7158, 0.1128, 0.7067], ["O", 0.4396, 0.0867, 0.5936], ["O", 0.7834, 0.6986, 0.8676], ["O", 0.1463, 0.6327, 0.984], ["Hf", 0.6889, 0.5461, 0.8414], ["Hf", 0.5292, 0.2928, 0.7804], ["Hf", 0.7105, 0.3052, 0.6942], ["Hf", 0.3009, 0.0337, 0.7673], ["Hf", 0.1166, 0.5512, 0.7316], ["Hf", 0.0813, 0.2231, 0.7031], ["O", 0.9986, 0.7747, 0.9462], ["O", 0.5443, 0.4784, 0.8031], ["O", 0.9434, 0.5656, 0.7629], ["Hf", 0.5947, 0.9815, 0.7223], ["O", 0.7497, 0.3588, 0.5381], ["O", 0.1817, 0.1247, 0.8209], ["O", 0.4224, 0.8514, 0.8864], ["Hf", 0.7988, 0.0389, 0.8996], ["O", 0.5212, 0.26, 0.528], ["O", 0.9937, 0.6104, 0.687], ["O", 0.8242, 0.4301, 0.8313], ["O", 0.6128, 0.6183, 0.4471], ["O", 0.8906, 0.4732, 0.6069], ["Hf", 0.7255, 0.9618, 0.5058], ["Hf", 0.6311, 0.0614, 0.609], ["Hf", 0.4215, 0.9109, 0.5533], ["O", 0.7684, 0.9624, 0.6314], ["O", 0.6092, 0.928, 0.5613], ["Hf", 0.536, 0.732, 0.7712], ["O", 0.1743, 0.9106, 0.7842], ["O", 0.9955, 0.7393, 0.8261], ["O", 0.7409, 0.7962, 0.4818], ["O", 0.3251, 0.8699, 0.6087], ["O", 0.8708, 0.3675, 0.4466], ["O", 0.8067, 0.4098, 0.9702], ["Hf", 0.8216, 0.8187, 0.8114], ["O", 0.281, 0.9216, 0.9656], ["O", 0.0646, 0.4821, 0.4781], ["O", 0.9503, 0.2316, 0.7939], ["O", 0.5816, 0.1997, 0.8298], ["O", 0.0036, 0.0602, 0.7285], ["O", 0.3618, 0.4358, 0.8837], ["O", 0.1449, 0.64, 0.608], ["O", 0.6328, 0.1295, 0.9831], ["Si", 0.2534, 0.0641, 0.8623], ["O", 0.9929, 0.2099, 0.5873], ["Hf", 0.5597, 0.0211, 0.8233], ["O", 0.0915, 0.3274, 0.6507], ["Hf", 0.9737, 0.6277, 0.6235], ["O", 0.806, 0.7281, 0.6619], ["O", 0.5679, 0.9929, 0.477], ["Hf", 0.1807, 0.7382, 0.8102], ["O", 0.474, 0.6223, 0.7268], ["O", 0.9625, 0.5222, 0.9017], ["O", 0.8105, 0.9822, 0.9584], ["O", 0.63, 0.9897, 0.8828], ["O", 0.3738, 0.6992, 0.8087], ["Hf", 0.3157, 0.6348, 0.5881], ["Hf", 0.2474, 0.4978, 0.4894], ["O", 0.3764, 0.033, 0.8323], ["Hf", 0.3289, 0.0075, 0.6474], ["O", 0.7049, 0.2062, 0.4732], ["Hf", 0.8423, 0.3126, 0.5895], ["O", 0.1753, 0.6919, 0.8783], ["O", 0.72, 0.654, 0.7836], ["O", 0.3957, 0.7382, 0.5438], ["O", 0.7236, 0.0017, 0.7831], ["O", 0.9053, 0.821, 0.751], ["O", 0.2606, 0.2847, 0.4845], ["O", 0.233, 0.2546, 0.5805], ["O", 0.071, 0.3705, 0.7476], ["O", 0.8948, 0.2658, 0.7101], ["Hf", 0.8477, 0.1224, 0.7568], ["O", 0.4847, 0.1217, 0.7564], ["Hf", 0.4914, 0.4863, 0.9274], ["Hf", 0.1604, 0.2967, 0.8003], ["O", 0.1398, 0.1224, 0.9854], ["O", 0.2564, 0.4748, 0.701]]}, "structure_after_r2scan": {"lattice_angstrom": [[10.88, 0.0, 0.0], [0.0, 10.88, 0.0], [0.0, 0.0, 31.354]], "sites_fractional": [["Si", 0.9892, 0.0265, 0.4385], ["Si", 0.2102, 0.2175, 0.4378], ["Si", 0.9795, 0.4637, 0.4352], ["Si", 0.274, 0.7634, 0.433], ["Si", 0.4807, 0.9639, 0.4335], ["Si", 0.7644, 0.2715, 0.4302], ["Si", 0.5063, 0.5248, 0.4272], ["Si", 0.7116, 0.7238, 0.4368], ["Si", 0.1217, 0.3664, 0.3902], ["Si", 0.3686, 0.1194, 0.3967], ["Si", 0.1134, 0.8757, 0.3986], ["Si", 0.373, 0.6343, 0.384], ["Si", 0.6193, 0.3773, 0.3899], ["Si", 0.8689, 0.1273, 0.3883], ["Si", 0.6216, 0.8665, 0.3886], ["Si", 0.8724, 0.6224, 0.3974], ["Si", 0.998, 0.2472, 0.3452], ["Si", 0.2434, 0.9958, 0.3505], ["Si", 0.9972, 0.7484, 0.351], ["Si", 0.247, 0.4966, 0.3468], ["Si", 0.494, 0.2452, 0.3492], ["Si", 0.7468, 0.9969, 0.3468], ["Si", 0.501, 0.7514, 0.3428], ["Si", 0.7511, 0.5015, 0.3483], ["Si", 0.125, 0.125, 0.3036], ["Si", 0.375, 0.375, 0.3036], ["Si", 0.125, 0.625, 0.3036], ["Si", 0.375, 0.875, 0.3036], ["Si", 0.625, 0.125, 0.3036], ["Si", 0.875, 0.375, 0.3036], ["Si", 0.625, 0.625, 0.3036], ["Si", 0.875, 0.875, 0.3036], ["Si", 0.0, 0.0, 0.2602], ["Si", 0.25, 0.25, 0.2602], ["Si", 0.0, 0.5, 0.2602], ["Si", 0.25, 0.75, 0.2602], ["Si", 0.5, 0.0, 0.2602], ["Si", 0.75, 0.25, 0.2602], ["Si", 0.5, 0.5, 0.2602], ["Si", 0.75, 0.75, 0.2602], ["Si", 0.125, 0.375, 0.2169], ["Si", 0.375, 0.125, 0.2169], ["Si", 0.125, 0.875, 0.2169], ["Si", 0.375, 0.625, 0.2169], ["Si", 0.625, 0.375, 0.2169], ["Si", 0.875, 0.125, 0.2169], ["Si", 0.625, 0.875, 0.2169], ["Si", 0.875, 0.625, 0.2169], ["Si", 0.0, 0.25, 0.1735], ["Si", 0.25, 0.0, 0.1735], ["Si", 0.0, 0.75, 0.1735], ["Si", 0.25, 0.5, 0.1735], ["Si", 0.5, 0.25, 0.1735], ["Si", 0.75, 0.0, 0.1735], ["Si", 0.5, 0.75, 0.1735], ["Si", 0.75, 0.5, 0.1735], ["Si", 0.125, 0.125, 0.1301], ["Si", 0.375, 0.375, 0.1301], ["Si", 0.125, 0.625, 0.1301], ["Si", 0.375, 0.875, 0.1301], ["Si", 0.625, 0.125, 0.1301], ["Si", 0.875, 0.375, 0.1301], ["Si", 0.625, 0.625, 0.1301], ["Si", 0.875, 0.875, 0.1301], ["Si", 0.997, 0.0018, 0.0861], ["Si", 0.2555, 0.2492, 0.0861], ["Si", 0.9969, 0.5005, 0.0853], ["Si", 0.2544, 0.7489, 0.0859], ["Si", 0.5015, 0.9972, 0.0849], ["Si", 0.7581, 0.247, 0.0883], ["Si", 0.4966, 0.5015, 0.0876], ["Si", 0.751, 0.753, 0.085], ["Si", 0.1315, 0.3781, 0.044], ["Si", 0.3827, 0.1286, 0.0401], ["Si", 0.122, 0.8738, 0.0444], ["Si", 0.3893, 0.6334, 0.0408], ["Si", 0.6255, 0.3692, 0.0499], ["Si", 0.8853, 0.1372, 0.0405], ["Si", 0.6257, 0.8734, 0.0391], ["Si", 0.8749, 0.6291, 0.0394], ["Si", 0.0453, 0.2354, 0.9961], ["Si", 0.2343, 0.0125, 0.0037], ["Si", 0.0297, 0.7295, 0.9967], ["Si", 0.24, 0.5241, 0.0037], ["Si", 0.5364, 0.2392, 0.9992], ["Si", 0.7372, 0.029, 0.0024], ["Si", 0.5442, 0.7187, 0.9874], ["Si", 0.7328, 0.4971, 0.0054], ["O", 0.5161, 0.0081, 0.6664], ["O", 0.7168, 0.2876, 0.764], ["O", 0.9136, 0.7821, 0.5961], ["O", 0.4393, 0.691, 0.9441], ["Hf", 0.5866, 0.7842, 0.8944], ["O", 0.4134, 0.4667, 0.4619], ["O", 0.4244, 0.5569, 0.6307], ["O", 0.1281, 0.368, 0.8588], ["O", 0.626, 0.8234, 0.8277], ["O", 0.3473, 0.3433, 0.7987], ["O", 0.1985, 0.5425, 0.7969], ["O", 0.9871, 0.8847, 0.6672], ["Hf", 0.8761, 0.4006, 0.7712], ["O", 0.2708, 0.1826, 0.8999], ["Hf", 0.8204, 0.662, 0.7232], ["O", 0.1649, 0.1245, 0.6483], ["Hf", 0.345, 0.2098, 0.5367], ["Si", 0.1188, 0.237, 0.6148], ["O", 0.2561, 0.9656, 0.7074], ["Hf", 0.3732, 0.5156, 0.8267], ["O", 0.1534, 0.7284, 0.7434], ["Hf", 0.2034, 0.3445, 0.9139], ["O", 0.2003, 0.9516, 0.8821], ["O", 0.7172, 0.1353, 0.5528], ["Hf", 0.2895, 0.8197, 0.9155], ["O", 0.506, 0.3269, 0.9579], ["O", 0.6505, 0.8159, 0.728], ["O", 0.238, 0.6708, 0.4716], ["O", 0.8898, 0.001, 0.4777], ["O", 0.6447, 0.7858, 0.9529], ["O", 0.708, 0.2462, 0.6316], ["O", 0.6721, 0.4491, 0.8992], ["O", 0.1, 0.1231, 0.453], ["O", 0.8409, 0.2107, 0.8959], ["O", 0.3782, 0.8632, 0.4505], ["O", 0.2163, 0.1941, 0.7445], ["O", 0.53, 0.6139, 0.8725], ["Hf", 0.8484, 0.3848, 0.911], ["Si", 0.864, 0.8515, 0.6386], ["O", 0.8817, 0.9377, 0.8567], ["O", 0.7679, 0.4797, 0.7142], ["Hf", 0.4301, 0.4992, 0.6893], ["O", 0.4668, 0.9135, 0.7712], ["O", 0.5336, 0.352, 0.7086], ["Hf", 0.0697, 0.8881, 0.7231], ["O", 0.6104, 0.5704, 0.9808], ["O", 0.293, 0.4593, 0.9592], ["O", 0.0424, 0.3047, 0.9478], ["O", 0.2917, 0.4838, 0.5455], ["Hf", 0.9846, 0.6915, 0.8911], ["Si", 0.6633, 0.249, 0.5212], ["O", 0.3253, 0.0392, 0.5226], ["O", 0.715, 0.1161, 0.7092], ["O", 0.4396, 0.0967, 0.5967], ["O", 0.7872, 0.6968, 0.8693], ["O", 0.1414, 0.6296, 0.9861], ["Hf", 0.6899, 0.5465, 0.8426], ["Hf", 0.5275, 0.2882, 0.7812], ["Hf", 0.7105, 0.3075, 0.6949], ["Hf", 0.2978, 0.0419, 0.7692], ["Hf", 0.1165, 0.554, 0.7312], ["Hf", 0.0764, 0.2261, 0.7043], ["O", 0.9957, 0.7744, 0.9476], ["O", 0.5465, 0.4738, 0.8044], ["O", 0.9442, 0.57, 0.7632], ["Hf", 0.5906, 0.9889, 0.725], ["O", 0.743, 0.3635, 0.5381], ["O", 0.1758, 0.1334, 0.8227], ["O", 0.4317, 0.8682, 0.8824], ["Hf", 0.8071, 0.039, 0.9018], ["O", 0.5181, 0.2602, 0.5278], ["O", 0.9948, 0.6117, 0.6865], ["O", 0.8268, 0.4334, 0.8322], ["O", 0.6091, 0.6181, 0.4485], ["O", 0.8808, 0.4721, 0.6089], ["Hf", 0.7233, 0.9635, 0.5043], ["Hf", 0.6293, 0.063, 0.6095], ["Hf", 0.4141, 0.9153, 0.5567], ["O", 0.769, 0.9641, 0.6316], ["O", 0.6023, 0.9333, 0.5623], ["Hf", 0.5376, 0.7369, 0.773], ["O", 0.1766, 0.9122, 0.7864], ["O", 0.997, 0.7377, 0.8271], ["O", 0.7365, 0.7977, 0.4819], ["O", 0.3175, 0.8865, 0.6119], ["O", 0.8696, 0.3662, 0.448], ["O", 0.8059, 0.4135, 0.9706], ["Hf", 0.8243, 0.8182, 0.8136], ["O", 0.2888, 0.925, 0.9657], ["O", 0.0622, 0.4844, 0.4776], ["O", 0.9492, 0.2372, 0.7947], ["O", 0.5815, 0.1912, 0.8292], ["O", 0.0001, 0.0618, 0.7311], ["O", 0.3627, 0.4416, 0.8845], ["O", 0.142, 0.628, 0.6063], ["O", 0.635, 0.1315, 0.9841], ["Si", 0.252, 0.0786, 0.8637], ["O", 0.9894, 0.215, 0.59], ["Hf", 0.556, 0.0108, 0.8301], ["O", 0.0907, 0.3358, 0.6527], ["Hf", 0.9711, 0.6246, 0.6233], ["O", 0.8045, 0.7311, 0.6633], ["O", 0.5668, 0.9957, 0.4759], ["Hf", 0.1809, 0.7382, 0.8103], ["O", 0.4776, 0.6267, 0.7278], ["O", 0.9691, 0.5226, 0.9038], ["O", 0.8167, 0.9855, 0.9604], ["O", 0.6391, 0.9863, 0.8869], ["O", 0.3734, 0.6995, 0.8091], ["Hf", 0.3125, 0.617, 0.5859], ["Hf", 0.2464, 0.4934, 0.486], ["O", 0.374, 0.0516, 0.8332], ["Hf", 0.3303, 0.0212, 0.6494], ["O", 0.705, 0.2049, 0.4738], ["Hf", 0.8351, 0.3126, 0.5889], ["O", 0.1795, 0.7024, 0.8791], ["O", 0.7201, 0.654, 0.7843], ["O", 0.3861, 0.7417, 0.5485], ["O", 0.7186, 0.0057, 0.786], ["O", 0.9053, 0.8235, 0.7523], ["O", 0.2569, 0.2813, 0.484], ["O", 0.2311, 0.2575, 0.5829], ["O", 0.0677, 0.3761, 0.7479], ["O", 0.8927, 0.2672, 0.7116], ["Hf", 0.8437, 0.125, 0.7596], ["O", 0.4718, 0.1299, 0.7518], ["Hf", 0.4931, 0.4895, 0.9295], ["Hf", 0.1584, 0.3058, 0.8011], ["O", 0.1386, 0.119, 0.9853], ["O", 0.2616, 0.4781, 0.7037]]}, "definitions": "The barrier for holes is the channel's valence edge less the insulator's, and that for electrons is the insulator's conduction edge less the channel's. By our own rule, the glass's valence edge passes over one filled level for every 20 anions, which in oxides usually puts it 0.2 to 0.7 eV under the highest, and with nitrogen can put it further. Its conduction edge passes over up to as many empty levels that are spread over fewer than ten atoms.", "run_times": ["r²SCAN and HSE06 on the channel's crystal in our DFT code (8 atoms): 26 s on 16 vCPUs (Intel Xeon).", "melt, quench and vibrations of the glass with PET-MAD, 6 runs (99 atoms): 1,576 to 2,757 s each on 4 vCPUs (AMD EPYC).", "r²SCAN relaxation of the glass in our DFT code, 6 runs (99 atoms): 158 to 299 s each on 16 vCPUs (AMD EPYC, Intel Xeon).", "levels of the glass in our DFT code, once with HSE06 and twice with dielectric-dependent PBE0, 6 runs (99 atoms): 419 to 753 s each on 16 vCPUs (AMD EPYC, Intel Xeon).", "melt and quench of the insulator on the channel with PET-MAD, 10 runs (218 atoms): 436 to 1,356 s each on 16 vCPUs (AMD EPYC, Intel Xeon).", "r²SCAN relaxation of the stack in our DFT code, 10 runs (218 atoms): 200 to 692 s each on 16 vCPUs (AMD EPYC, Intel Xeon)."]}